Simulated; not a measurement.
{"formula": "ZnInAlSe4", "space_group": "I-4", "property": "electronic permittivity and Born charges", "method": {"name": "HSE06 perturbation theory, with the ions held, on the structure from r²SCAN+rVV10", "program": "dft", "known_error": "In our tests of HSE06 on 19 crystals without moments, the electronic permittivity was typically 2% from the measured one, and at worst 35% too low."}, "notes": ["Those differ slightly, which adds to the error of any difference between the runs, and can by itself fail a check.", "The indices and the reflectance, at normal incidence, hold well below the gap and above the vibrations, and the polarisability is by Clausius and Mossotti's relation. A single permittivity is a mean over directions, and the single index and the reflectance follow from the mean electronic permittivity. The principal indices are listed lowest first, and the birefringence is their spread.", "Tensors have x along a and y in the plane of a and b, and a Born tensor is that of the atom at its site's listed position, with a row for each direction of the field.", "The structure's stability wasn't tested in HSE06.", "The remaining notes are on the crystal's structure and ground state.", "The gap in r²SCAN+rVV10 is typically 20 to 30% too narrow, by our tests."], "structure": {"cell": {"a": 5.711, "c": 10.931}, "sites": [["Zn", "2a", 0, 0, 0], ["In", "2b", 0, 0, 0.5], ["Al", "2c", 0, 0.5, 0.25], ["Se", "8g", 0.2337, 0.2449, 0.8614]], "relaxed_in": "r²SCAN+rVV10", "starting_structure": "a calculated one, made by putting other elements into a structure from the Materials Project or the Crystallography Open Database and relaxing it with the learned potential PET-OMat"}, "values": {"electronic_permittivity": 6.03, "refractive_index": 2.46, "principal_refractive_indices": [2.453, 2.458, 2.458], "birefringence": 0.005, "reflectance_below_the_gap": 0.178, "electronic_polarisability_Å3_per_formula_unit": 26.7, "electronic_permittivity_tensor": [[6.04, 0, 0], [0, 6.04, 0], [0, 0, 6.02]], "born_charges_e": [{"site": "Zn", "mean": 2.1, "tensor": [[2.18, 0.27, 0], [-0.27, 2.18, 0], [0, 0, 1.93]]}, {"site": "In", "mean": 2.82, "tensor": [[2.88, -0.36, 0], [0.36, 2.88, 0], [0, 0, 2.72]]}, {"site": "Al", "mean": 2.46, "tensor": [[2.26, 0.27, 0], [-0.27, 2.26, 0], [0, 0, 2.86]]}, {"site": "Se", "mean": -1.85, "tensor": [[-1.77, -0.43, 0.4], [-0.34, -1.89, -0.42], [0.49, -0.49, -1.88]]}]}, "ground_state": {"method": "r²SCAN+rVV10", "program": "dft", "energy_above_hull_meV_per_atom": 0, "magnetic_order": "none"}, "notes_on_the_results": {"notes": ["The field's first k-mesh was too coarse, so HSE06's response is from a finer one."]}, "run_times": {"this_property": ["HSE06 single point (7 atoms, 3×3×3 k-mesh): 10 s on 16 vCPUs (AMD EPYC).", "HSE06 DFPT permittivity and Born charges with their ground state (7 atoms, 3×3×3 k-mesh): 4.0 min on 16 vCPUs (AMD EPYC).", "r²SCAN DFPT permittivity and Born charges with their ground state (7 atoms, 3×3×3 k-mesh): 65 s on 4 vCPUs (AMD EPYC).", "r²SCAN DFPT permittivity and Born charges with their ground state (7 atoms, 75 k-points, 7×7×7 k-mesh for the density and further k-points of its own for the field's response): 2.1 min on 4 vCPUs (Intel Xeon 6975P-C).", "HSE06 DFPT permittivity and Born charges with their ground state (7 atoms, 5×5×5 k-mesh, further k-points of its own for the field's response): 73 s on 32 vCPUs (AMD EPYC).", "Together these used 2.0 vCPU-hours."]}}